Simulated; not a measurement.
{"formula": "Ba4GeI4", "space_group": "C2/m", "property": "Bader charges", "method": {"name": "r²SCAN+rVV10, with Bader's analysis of the density", "program": "our DFT code", "known_error": "In our tests on over 100 crystals, our DFT code's and VASP's mean charges of an element differed by 0.01 e in the median, and by about 0.3 e at most, in perchlorates, where our DFT code's match a calculation with all the electrons."}, "notes": ["A Bader charge is not an oxidation state: in a salt it's usually smaller, and in an alloy it also counts how the atoms share the space.", "Our own script averages the atoms' charges, and gives any maximum of the density on a bond between two like atoms of a non-metal or metalloid to those atoms.", "The values leave out spin–orbit coupling."], "caution": "The crystal's structure or ground state is in some doubt; see the notes after the results.", "structure": {"cell": {"a": 16.605, "b": 4.936, "c": 11.666, "beta": 118.39}, "sites": [["Ba", "4i", 0.1804, 0, 0.2781], ["Ba", "4i", 0.4176, 0, 0.1007], ["Ge", "2a", 0, 0, 0], ["I", "4i", 0.202, 0, 0.8028], ["I", "4i", 0.3916, 0, 0.578]], "relaxed_in": "r²SCAN+rVV10", "starting_structure": "a calculated one from the Alexandria database"}, "values": {"mean_charges_e": {"Ba": 1.34, "Ge": -2.16, "I": -0.8}, "mean_basin_volumes_Å3": {"Ba": 31.2, "Ge": 53.4, "I": 58.0}}, "ground_state": {"method": "r²SCAN+rVV10", "program": "our DFT code", "energy_above_hull_meV_per_atom": 18, "magnetic_order": "none"}, "notes_on_the_results": {"notes": ["The basins leave out 3% of the cell, where the density is under 0.001 electrons per bohr³.", "The remaining notes are on the crystal's structure and ground state.", "In r²SCAN+rVV10, a gap as narrow as this crystal's is often half the real one, or less."]}, "run_times": {"this_property": ["Our DFT code, r²SCAN+rVV10 single point with Bader charges (9 atoms, 108 k-points): 26 s on 16 vCPUs (Intel Xeon)."]}}